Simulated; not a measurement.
{"formula": "C20H18F8I2N4O2", "space_group": "P-1", "property": "refractive index and optical absorption", "method": {"name": "r²SCAN+rVV10 by independent particles, moved to HSE06's gap, without excitons, local fields, phonons or spin–orbit coupling", "program": "dft", "known_error": "In our tests on three crystals of molecules or rare-gas atoms the refractive index was 6 to 9% too high, partly because their relaxed cells are denser than the measured ones."}, "notes": ["Local fields, which are strong in a molecule or a molecular ion, would lower the index most along its bonds, and can halve the birefringence, though they hardly changed a carbonate's. If p, d or f levels of I form a band edge, spin–orbit coupling mixes them, which can brighten a weak or forbidden transition, though not one that parity forbids, and can shrink the spread between polarisations.", "The onsets rest on HSE06's gap, which is too narrow in such crystals, and leave out excitons, which lower a real edge and so take back much of that error, or reverse it. In our two tests, that gap lay 0.3 and 0.4 eV above the measured edge of absorption.", "Coordinates of k are in the reciprocal axes of the conventional cell.", "The remaining notes are on the crystal's structure and ground state.", "In a crystal of molecules, the gap in r²SCAN+rVV10 was typically 35 to 45% narrower than by G₀W₀ in our tests."], "values": {"refractive_index_at_long_wavelengths": 1.72, "electronic_permittivity": 2.97, "refractive_index_at_589_nm": 1.76, "refractive_index_at_589_nm_by_polarisation": {"at 57° from c": 1.56, "at 35° from a": 1.76, "at 26° from b": 1.94}, "birefringence_at_long_wavelengths": 0.342, "birefringence_at_589_nm": 0.387, "abbe_number": 27, "onset_of_direct_absorption_at_1_per_μm_eV": 4.78, "onset_above_band_gap_eV": 0.04, "onset_of_direct_absorption_at_10_per_μm_eV": 4.97, "direct_absorption_at_589_nm_per_μm": 0, "efficiency_of_an_ideal_solar_cell_0.5_μm_thick_by_direct_absorption_percent": 0.0}, "structure": {"cell": {"a": 4.893, "b": 10.611, "c": 11.957, "alpha": 69.65, "beta": 90.09, "gamma": 88.23}, "sites": [["C", "2i", 0.0224, 0.4613, 0.3469], ["C", "2i", 0.0265, 0.5615, 0.5195], ["C", "2i", 0.2217, 0, 0.8123], ["C", "2i", 0.276, 0.1755, 0.9031], ["C", "2i", 0.3672, 0.1087, 0.8179], ["C", "2i", 0.3588, 0.9092, 0.342], ["C", "2i", 0.4055, 0.3192, 0.0148], ["C", "2i", 0.4188, 0.8454, 0.2611], ["C", "2i", 0.4602, 0.5453, 0.035], ["C", "2i", 0.4867, 0.983, 0.6597], ["H", "2i", 0.0559, 0.9613, 0.8736], ["H", "2i", 0.1835, 0.3322, 0.0148], ["H", "2i", 0.1957, 0.8761, 0.4056], ["H", "2i", 0.2372, 0.5609, 0.0325], ["H", "2i", 0.3034, 0.7602, 0.2604], ["H", "2i", 0.331, 0.7788, 0.0729], ["H", "2i", 0.4806, 0.5031, 0.8712], ["H", "2i", 0.4711, 0.0713, 0.4007], ["H", "2i", 0.4721, 0.267, 0.1074], ["O", "2i", 0.0322, 0.1746, 0.9314], ["N", "2i", 0.2811, 0.9382, 0.7352], ["N", "2i", 0.4686, 0.2364, 0.9433], ["I", "2i", 0.0753, 0.7181, 0.6947], ["F", "2i", 0.1396, 0.3348, 0.5458], ["F", "2i", 0.1384, 0.4341, 0.7205], ["F", "2i", 0.2842, 0.4944, 0.3206], ["F", "2i", 0.2884, 0.596, 0.4951]], "relaxed_in": "r²SCAN+rVV10", "starting_structure": "a measured one from the Crystallography Open Database"}, "ground_state": {"method": "r²SCAN+rVV10", "program": "dft", "energy_above_hull_meV_per_atom": 309, "magnetic_order": "none"}, "notes_on_the_results": {"notes": ["Every transition is moved up by 1.00 eV, which makes the least direct gap 4.75 eV, as in HSE06. That is also its band gap, to within 0.02 eV.", "The transition across r²SCAN+rVV10's least direct gap, at the zone-boundary point k = (0, 0, 0.5), is weak: its Kane energy 2|p|²/m is 0.08 eV, as a mean over polarisations. The first transition at that point whose mean Kane energy is 1 eV or more lies 0.56 eV higher.", "Some polarisation reaches 1 per μm at 4.75 eV, and at 4.97 eV all of them do, a spread of 0.22 eV. The first polarisation lies at 21° from c and the last at 49° from c, 62° apart.", "Up to 12 eV, the mean ε₂, smoothed by 0.1 eV, has 5 peaks, of which the lowest in energy and the most prominent are 3.7 at 5.7 eV, 3.2 at 6.5 eV, 1.9 at 7.0 eV and 2.0 at 8.3 eV."]}, "run_times": {"this_property": ["HSE06 single point with band energies (54 atoms, 12 k-points, bands at 5 k-points): 44 s on 32 vCPUs (Intel Xeon).", "r²SCAN+rVV10 single point with independent-particle optics (54 atoms, 36 k-points, 18-point k-mesh for the optics, 247 bands, k·p interpolation between the k-points): 95 s on 16 vCPUs (Intel Xeon).", "r²SCAN+rVV10 single point with independent-particle optics (54 atoms, 36 k-points, 1 k-point for the optics, 84 empty bands): 49 s on 16 vCPUs (Intel Xeon).", "Together these used 62 vCPU-minutes."]}}